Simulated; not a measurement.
{"step": "RuCl4* → RuCl3* + Cl*", "covered_by": "C2H5*, 5 in the cell, or 4.9 a nm²", "face": "Ru(0001)", "about": "Part of a network of reactions for the thermal atomic layer deposition of Ru on itself. The slab was cut from the crystal at rev-vdW-DF2's lattice (a = 2.711, c = 4.276 Å), and is 6.4 Å thick, with its lowest 50% of atoms held. In rev-vdW-DF2's tests of this slab with Cl, CO and an adatom, a finer k-mesh than the energies' moved an energy of adsorption by up to 0.01 eV (0.5%), a wider cell (where the site was the same) by 0.01 eV (0.6%), and more held layers by 0.07 eV (3.3%), where the percentages are of those energies' mean size.", "method": "Plane-wave PAW DFT in our DFT code. rev-vdW-DF2 made the structures and vibrations, from starts that learned potentials proposed, and r²SCAN+rVV10, optB88-vdW and RPBE are single points on those structures. optB88-vdW is close kin to rev-vdW-DF2, so their agreement shows little. RPBE has no dispersion, so it binds large fragments too weakly, to the slab and to each other. A star marks what is adsorbed. Energies are electronic, with no zero-point energy unless they say so. PET-MAD ran with D3 dispersion. The slab is Ru64, with its lowest 32 atoms held, in a cell of 1.02 nm² by 25 Å, with a dipole correction. Its k-mesh is 2×2 shifted for structures and 3×3 shifted for energies, which are extrapolated from a Gaussian smearing of 0.2 eV. Each energy had a search for lower electronic states. rev-vdW-DF2's also tested for a magnet, and the other methods have spin only where it found one. In a bond or a structure the slab's atoms are marked (s) and the layer's (l), and z is from the slab's highest atom under the layer alone. Atoms count as bonded within 1.22 times the sum of their covalent radii plus 0.1 Å, and hollows of different stacking aren't told apart. Wavenumbers are with the slab held still, so by the reduced mass the stretch of a bond to one of its atoms is too low, by up to about half where that atom is much the lighter. The layer is held still too, so the stretch of a heavy atom's bond to one of its light atoms can be several times too low. The layer's copies are spectators, and whatever the equation names is added to them. Every structure has that same count, which stay whole on the slab but are arranged anew, and its energy is taken against the layer alone, as its own search arranged it, which needn't be the lowest way. What is added can squeeze the spectators into the rest of a small cell, which can cost more than on a wide face at this coverage. Only a metal atom that is added, bare or in a complex, may bond to spectators, and not if one of its ligands is their like. Any other bond to one counts as another species, and so as another step. Whether such a layer would form, or last at a process's temperature, isn't tested here. Each reactant and product is at its lowest found, in a cell of its own with the whole layer. But RuCl4* was sought by landing the free molecule, so a lower form may lie behind a barrier. A path may pass through such a form, and the values still count from the given one.", "the_layer_alone_in_rev-vdW-DF2": {"copies_by_their_bonds": {"C to 3 Ru; H to 1 Ru": 2, "C to 2 Ru": 1, "C to 3 Ru; H to 1 Ru (×2)": 1, "C to 1 Ru": 1}}, "search": "The learned potential PET-MAD began 18 scans and 40 guesses with the bonds half made, tried tops in 112 further arrangements of the spectators, and refined the lowest. DFT tried 4 of its lowest paths, and a lower one may exist. Moves between sites, of the spectators too, are taken to be faster than the step.", "known_errors": ["Against 15 barriers of small molecules on Ru, Rh, Ir and NiAl, derived from measurements (three are those of functionals that match molecular beams, one of them RPBE), the mean absolute error was 0.41 eV (46% of the mean size) in rev-vdW-DF2, 0.50 (55%) in r²SCAN+rVV10, 0.35 (39%) in optB88-vdW and 0.16 (18%) in RPBE. On average rev-vdW-DF2 put the 7 from the gas 0.56 eV (77%) too low, the 5 splittings on the surface 0.29 eV (31%) too low and the 3 recombinations 0.28 eV (22%) too high. In rev-vdW-DF2, 29 differences between them of over 0.2 eV (0.87 on average) were 58% off, and 86% had the right sign. So rev-vdW-DF2 missed our pass mark (0.2 eV and 25%, with differences under 50% off and 85% right in sign). RPBE met it. Trends between faces are barely tested. No measured case had a halogen, a precursor or a large ligand, or was on Mo or a silicide.", "In all 26 whole reactions that were checked against tabulated enthalpies (of metal halides, carbonyls and RuO₄), all four methods put the way from the gaseous precursor to the film too far uphill, by a mean 1.6 to 1.9 eV a molecule (47% to 57% of the mean size). Their spread doesn't show this error, and how it's shared among the steps is unknown.", "That check is of clean faces. Among spectators only two values were checked, water's binding among O on Ru and CO's barrier to burning among O on Rh (with 0.44 of a layer, against the measured 0.5), and the mean absolute error was 0.18 eV (20% of the mean size) in rev-vdW-DF2, 0.33 (37%) in r²SCAN+rVV10, 0.18 (21%) in optB88-vdW and 0.27 (30%) in RPBE. These are too few for a pass.", "A lower arrangement may exist. A fragment that is no step's reactant has seldom had such a start.", "Of 161 random states and tops on covered faces, a search twice as long from another seed found one lower by over 0.1 eV for 29 (18%), by 1.12 eV at most, and only a higher one for 25. It found one for 1 of the 2 that had none.", "In 14 random cases with no spin in the narrower cells, VASP's r²SCAN+rVV10 gave the saddles' heights over their two ends within 0.008 eV of this program's on average (1.0% of their mean size), and 0.04 eV at worst."], "outcome": "The top is a saddle that was converged on DFT's forces, with a negative curvature along its mode. DFT relaxations from its two sides gave the structures before and after it. Those could stop at 0.05 eV/Å, so either may be a shelf and no true minimum.", "top_above_the_reactants_eV": {"covered": {"rev-vdW-DF2": 0.93, "r²SCAN+rVV10": 1.1, "optB88-vdW": 0.93, "RPBE": 0.96, "range": "0.17 eV, 17% of their mean size (0.17 eV without RPBE)"}, "clean": {"rev-vdW-DF2": 0.25, "r²SCAN+rVV10": 0.3, "optB88-vdW": 0.27, "RPBE": 0.28}}, "top_above_the_free_molecule_eV": {"covered": {"rev-vdW-DF2": -3.36, "r²SCAN+rVV10": -3.67, "optB88-vdW": -3.33, "RPBE": -0.28, "range": "3.39 eV, 127% of their mean size (0.34 eV without RPBE)", "signs": "agree"}, "clean": {"rev-vdW-DF2": -5.91, "r²SCAN+rVV10": -6.44, "optB88-vdW": -5.77, "RPBE": -3.63}}, "rise_of_the_top_from_the_clean_face_eV": {"rev-vdW-DF2": 2.55, "r²SCAN+rVV10": 2.77, "optB88-vdW": 2.44, "RPBE": 3.35, "range": "0.91 eV, 33% of their mean size (0.33 eV without RPBE)", "signs": "agree"}, "rates": {"about": "By transition-state theory, at kT/h over the highest in free energy of the top and the two sides, with no tunnelling, diffusion or count of equivalent paths. Where two fragments meet, a constant is per site, and is to be multiplied by both coverages. The adsorbate's atoms vibrate harmonically on a rigid slab, with imaginary modes and those under 50 cm⁻¹ raised to that, which understates the entropy of what is loosely bound. They leave out the layer's own vibrations and the entropy of its arrangements. The products apart have no energy here, so no rise to them is counted.", "°C": [200, 300, 400], "forward": {"rev-vdW-DF2_zero_point_change_to_the_top_eV": -0.01, "rev-vdW-DF2_prefactor_over_the_top_at_300_°C_per_s": "3.5e+12", "log10_rate_constant_per_s": {"rev-vdW-DF2": [2.7, 4.4, 5.7], "r²SCAN+rVV10": [1.0, 3.0, 4.4], "optB88-vdW": [2.8, 4.5, 5.7], "RPBE": [2.4, 4.2, 5.5], "range": [1.8, 1.5, 1.3], "range_without_RPBE": [1.8, 1.5, 1.3]}}, "from_the_gas": {"about": "Of an ideal gas that is trapped at every collision, and then either leaves or takes this step, on 15 sites a nm². It assumes a free way to where the path begins, which may be a ready hole in the layer, so the real chance may be orders of magnitude lower.", "collisions_per_site_and_s_at_10_Pa": [5200.0, 4700.0, 4300.0], "log10_chance_per_collision_if_the_way_in_is_free": {"rev-vdW-DF2": [0.0, 0.0, 0.0], "r²SCAN+rVV10": [0.0, 0.0, 0.0], "optB88-vdW": [0.0, 0.0, 0.0], "RPBE": [-3.9, -4.2, -4.4], "range": [3.9, 4.2, 4.4], "range_without_RPBE": [0.0, 0.0, 0.0]}}}, "in_rev-vdW-DF2": {"apart": {"RuCl4*": "Ru to 2 Ru; Cl to 1 Ru (×3)"}, "along_the_path": {"before": {"eV_against_the_top_on_the_structures_mesh": -0.25, "parting_Ru1–Cl2_Å": 2.41, "bonded": "Ru to 1 Ru; Cl to 2 Ru; Cl to 1 Ru (×2)"}, "top": {"eV_against_the_top_on_the_structures_mesh": 0.0, "parting_Ru1–Cl2_Å": 2.83, "bonded": "Ru to 3 Ru; Cl to 3 Ru; Cl to 1 Ru (×2)"}, "after": {"eV_against_the_top_on_the_structures_mesh": -0.37, "parting_Ru1–Cl2_Å": 3.94, "bonded": "Ru to 3 Ru; Cl to 2 Ru; Cl to 1 Ru (×2)"}}, "at_the_top": {"bonds_to_the_slab_Å": {"Ru1–Ru(s)": [2.53, 2.73, 2.78], "Cl2–Ru(s)": [2.4, 2.52, 2.53], "Cl3–Ru(s)": [2.45], "Cl4–Ru(s)": [2.43]}, "own_bonds_Å": {"Ru1–Cl2": 2.83, "Ru1–Cl3": 2.33, "Ru1–Cl4": 2.33, "Ru1–Cl5": 2.32}, "bader_charge_e": -1.28, "bader_charges_e": {"Ru1": 0.56, "Cl2": -0.43, "Cl3": -0.45, "Cl4": -0.44, "Cl5": -0.52}, "work_function_eV": {"the_layer_alone": 3.69, "with_it": 4.66}, "wavenumbers_cm-1": "89i 77 81 94 118 128 160 180 186 196 213 247 299 308 315", "to_the_nearest_spectators_Å": ["Cl3–H(l) 2.24", "Cl3–H(l) 2.40", "Cl5–H(l) 2.43"], "structure_Å": "Ru1 0.00 0.00 2.12; Cl2 -2.40 1.48 1.85; Cl3 -1.70 -1.59 2.30; Cl4 0.66 2.24 2.26; Cl5 1.39 -1.03 3.66; Ru(s) 0.29 -1.70 -0.07; Ru(s) -1.08 0.57 -0.10; Ru(s) 1.59 0.52 -0.04; Ru(s) -2.42 2.91 -0.08; Ru(s) -3.75 0.58 -0.09; Ru(s) -2.40 -1.80 -0.04; Ru(s) 0.33 2.91 -0.05; H(l) -2.67 -3.61 2.45; H(l) -3.86 -0.75 2.92; H(l) 2.97 0.75 3.17"}}, "notes": ["Each method takes the free molecule at its own lowest spin, with 0 unpaired electrons in rev-vdW-DF2, but 4 in r²SCAN+rVV10. On the surface they all began from rev-vdW-DF2's spin, so one that favours another may bind it too weakly, by up to several tenths of an eV."], "doubts": ["The barrier to getting through the layer from the gas has no estimate here, and may be what limits this step.", "Some of these results are doubtful; see the notes after them."], "notes_on_the_results": {"doubts": ["On PET-MAD 47 of 112 starts of RuCl4* on the clean face broke up, so it may split as it lands. Its state is only the lowest that stayed whole."]}, "run_times": ["a search for a fragment's layers with the learned potential PET-MAD (141 atoms): 2,943 s on 16 vCPUs (AMD EPYC).", "anneals by molecular dynamics, and relaxations with a learned potential, and not DFT (99 atoms): 108 s on one shared H100.", "relaxations with a learned potential, and not DFT (99 atoms): 2 s on one shared H100.", "rev-vdW-DF2 relaxation of a slab in our DFT code, 5 runs (99 atoms): 84 to 169 s each on 16 vCPUs (AMD EPYC).", "rev-vdW-DF2 single point on a slab in our DFT code, with a search for lower electronic states, 3 runs (99 to 104 atoms): 53 to 1,087 s each on 16 vCPUs (AMD EPYC, Intel Xeon).", "a search for a fragment's poses with the learned potential PET-MAD (69 atoms): 851 s on 16 vCPUs (AMD EPYC).", "a search for a step's saddles with the learned potential PET-MAD, 2 runs (69 to 104 atoms): 719 to 1,864 s each on 16 vCPUs (AMD EPYC).", "a search for a fragment's poses among spectators with the learned potential PET-MAD (104 atoms): 1,724 s on 16 vCPUs (Intel Xeon).", "rev-vdW-DF2 search for a saddle and its ends in our DFT code, with the learned potential PET-MAD choosing the steps (104 atoms): 3,028 s on 16 vCPUs (Intel Xeon).", "r²SCAN+rVV10 single point on a slab in our DFT code, with a search for lower electronic states, 2 runs (99 to 104 atoms): 129 to 227 s each on 16 vCPUs (AMD EPYC).", "optB88-vdW single point on a slab in our DFT code, with a search for lower electronic states, 2 runs (99 to 104 atoms): 46 to 57 s each on 16 vCPUs (AMD EPYC).", "RPBE single point on a slab in our DFT code, with a search for lower electronic states, 2 runs (99 to 104 atoms): 39 to 126 s each on 16 vCPUs (AMD EPYC, Intel Xeon).", "rev-vdW-DF2 force constants of an adsorbate by finite differences in our DFT code (104 atoms): 396 s on 16 vCPUs (AMD EPYC)."]}